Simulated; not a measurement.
{"formula": "Ba2PdO3", "space_group": "Immm", "property": "point defect", "of": {"defect": "Ba vacancy"}, "method": {"name": "r²SCAN supercell at one k-point, searched from several starting structures in PBEsol, corrected for its size, and set against HSE06's band edges", "program": "VASP 6.6.1, with our DFT code for the band edges and the permittivity, and pydefect 0.10.1 for the correction", "known_error": "This sort of defect wasn't checked systematically, but donors' levels deeper than 0.1 eV were 0.4 eV from measured ones on average, and anion vacancies' 0.6 eV; formation energies were 0.5 eV off for Schottky and Frenkel pairs, nearly all in halides, and a like calculation of neutral oxygen vacancies was 0.8 eV off."}, "caution": "Some of these results are doubtful; see the notes after them.", "structure": {"cell": {"a": 3.847, "b": 4.102, "c": 13.313}, "sites": [["Ba", "4i", 0, 0, 0.3546], ["Pd", "2a", 0, 0, 0], ["O", "2d", 0.5, 0, 0.5], ["O", "4i", 0, 0, 0.1546]], "relaxed_in": "r²SCAN", "starting_structure": "a measured one from the Crystallography Open Database"}, "values": {"stable_charges": null, "transition_levels": null, "formation_energy_with_fermi_level_at_valence_band_top_eV": null, "formation_energy_with_fermi_level_in_mid_gap_eV": null}, "ground_state": {"method": "r²SCAN", "program": "our DFT code", "energy_above_hull_meV_per_atom": 0, "magnetic_order": "none"}, "notes_on_the_results": {"notes": ["Charges from +2 to −2 were calculated, in a supercell of 54 atoms whose images lie 10.7 Å apart. There, at one mean-value k-point, away from Γ, VASP relaxed 24 defect structures with PBEsol, and then, with r²SCAN, the best at each charge that the defect held. A relaxation stops, often at its first step in the second functional, once it is predicted to gain under 4 meV more in the first or 8 meV in the second, and that gain is counted. One that runs out of steps may have up to 50 meV left. The size correction (after Kumagai and Oba) uses a static permittivity taken as 16 to 33 by axis. In our DFT code's perturbation theory with r²SCAN a polar vibration is too near zero in frequency to fix the permittivity, and that vibration is taken as real and very soft.", "The band edges are HSE06's, by our DFT code, 1.7 eV apart. Aligned by the mean electrostatic potential, HSE06's valence-band top lies 0.93 eV below r²SCAN's, and its conduction-band bottom 0.46 eV above r²SCAN's, whose gap is 0.29 eV with the supercell's settings. Unless it is said below, a deep level stays put while those edges move, so its depth changes by that edge's shift.", "The defect's levels aren't settled, since the perfect crystal itself gains by the distortion that the defect sets off.", "What follows is what came out all the same, and none of it is settled. Started from the distortion around one of the defect's states, the perfect supercell falls by 0.11 eV in PBEsol, and each state's energy may hold a gain of that kind. As the Fermi level rises through the gap, the defect's charge goes from 0 to −1, then −2. (0/−1) isn't settled: at a charge of 0, a further hole may well be held like the one before it, but this method can't show by how much. (−1/−2) lies 0.44 eV above the valence-band top and 1.25 eV below the conduction-band bottom: its hole traps itself on a single Pd (one with 4 O neighbours). That comes from the closed shell's own orbital, counted from the band edge, which avoids the self-interaction that spreads such a carrier. This level moves with that edge, so HSE06's shift is no part of its depth. In our tests a carrier that spreads this far over its neighbours came out 0.2 to 0.3 eV too deep in a cell of the usual size. It isn't known whether the defect can turn positive.", "At a charge of −2, its 7 nearest O (at first 2.66 to 2.81 Å away) move about 0.2 Å outwards. At a charge of −1 the defect has the trapped hole. 38% of its orbital is on one Pd, with 22% in all on two O and 9% on another Pd nearby. The first Pd's 4 bonds to O, of 2.06 Å, shorten by between 0.01 and 0.07 Å.", "Formation energy, not settled: 2.09 eV with the Fermi level in mid-gap (3.28 eV or less at the valence-band top and 0.41 eV at the conduction-band bottom), under the conditions of growth that favour the defect most, with a chemical potential, counted from the element at 0 K, of −4.63 eV for Ba, in equilibrium with solid Ba₄Pd₃O₉ (structure by analogy). Under the conditions that favour it least, it costs 1.25 eV more.", "At a charge of −1 the defect can capture an electron from the conduction-band bottom, which frees 1.25 eV. Its luminescence isn't settled, since its levels aren't, so these numbers are only for information. The atoms then move, by 1.6 amu^½ Å in mass-weighted distance, and give 0.37 eV to phonons, so the emission peaks at 0.87 eV. Of that relaxation, 0.21 eV is the correction for the cell's size, mostly for the ions' polarisation beyond it. The motion and its forces are only those within the cell. By the forces that set off that motion, the phonons' mean energy is 57 meV, and so the Huang–Rhys factor is 6.6. That makes the band 0.34 eV wide at half its height in the cold, and 0.38 eV at 300 K. The two states' parabolas cross 0.51 eV up, which is the classical barrier to capture without light. Any error in HSE06's gap passes into these energies.", "At a charge of 0 or above, the vacancy's holes can bond the anions around it in many ways. So further starting structures brought those anions together, or moved one towards the empty site. The most promising new structures, if any, were also relaxed in r²SCAN, and count where it finds them clearly lower. A still lower one isn't ruled out. Not every starting structure settled in the search for a distortion that traps a hole at a charge of −2, so a lower state at a charge of −1 may have been missed.", "The remaining notes are on the crystal's structure and ground state.", "In r²SCAN, a gap as narrow as this crystal's is often half the real one, or less."]}, "run_times": {"this_property": ["Our DFT code, r²SCAN single point (6 atoms, 120 k-points): 6 s on 4 vCPUs (AMD EPYC).", "Our DFT code, HSE06 single point with band energies (6 atoms, 147 k-points, bands at 4 k-points): 50 s on 16 vCPUs (AMD EPYC).", "Our DFT code, r²SCAN single point with band energies (6 atoms, 243 k-points, bands at 4 k-points): 10 s on 4 vCPUs (AMD EPYC).", "Our DFT code, r²SCAN DFPT Γ-point phonons, permittivity and Born charges with their ground state (6 atoms, 240 k-points, 960-point k-mesh for the density and further k-points of its own for the field's response): 62 s on 16 vCPUs (AMD EPYC).", "Our DFT code, r²SCAN DFPT Γ-point phonons with their ground state (6 atoms, 972 k-points): 47 s on 16 vCPUs (AMD EPYC).", "pydefect, finite-size charge corrections, 25 runs: 2 to 4 s each on 4 vCPUs, summing to 58 s.", "Its runs, timed or not, include those on the perfect crystal, and any on an element, but not those behind its hull of competing phases."]}}